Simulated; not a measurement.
{"film": "amorphous Ga–Zn oxide (Ga:Zn = 2:1)", "defect": "one added H", "method": "Plane-wave PAW DFT in VASP 6.6.1, with the potentials In_d, Ga_d_GW, Zn, O and H, at 450 eV, in a periodic amorphous cell of about 72 metal atoms, made self-consistent at the one k-point (¼, ¼, ¼). Each run begins with a rough one in PBEsol, which in a charged cell gives a BRMIX warning, as it starts from neutral atoms. Every run is a single point at a structure that r²SCAN relaxed in our DFT code, in a cell that a learned potential had quenched. A defect's structure is a minimum from a search about one site. It needn't be the lowest there, nor its charge the stable one. The cell has one defect for about 100 O, and a uniform background cancels any charge. Its O are matched to the perfect film's by the least movement, which also names any vacant site, and a distance from the defect is from the nearest of that site and its H. The O K edge is the absorption of X-rays by one O's 1s electron, in the dipole approximation, as the mean of three polarisations. The cell is made self-consistent, without spin, with a whole 1s electron or half of one taken from that O and from the cell, in the meta-GGA r²SCAN or LAK. With that density held, the empty levels are found at four special k-points. A line's energy is its level, plus the cost in total energy of the whole hole in the same functional, plus one constant for each method, which puts crystalline ZnO's highest peak at 537.6 eV, the median of seven published spectra, which span 1.1 eV. Lines are Gaussians, 1 eV wide at half height, and there are no vibrations or excitations of a second electron. Everything is for 528 to 548 eV. The edge is where the cross-section first reaches 0.25 Mb, the mean energy is weighted by it, and a peak is a maximum that stands out by 3% of the highest. An initial-state shift is the depth of r²SCAN's 1s level with no hole, less the mean in the perfect cell. For that, the levels of the half of the atoms that lie furthest from the defect are aligned with the perfect cell's. The O is the hydroxyl's, or at a vacancy the one within 4 Å whose level the vacancy changes most, up or down. It's compared with the O at the same site of the perfect film. A film's spectrum would be the mean over all its O. The initial-state shifts aren't corrected for the charged defect's periodic images or background. In, Ga and Zn count as bonded to O within 2.65, 2.35 and 2.5 Å, and to H within 2.45, 2.2 and 2.25, and H to O within 1.3.", "film's_making": "The film is modelled by 8 cubic, periodic and stoichiometric cells of 168 atoms, with no surface and no hydrogen of their own. A learned potential cooled each from a melt, at 10 K/ps from 1,900 to 700 K, at no pressure. r²SCAN relaxed the cells to zero pressure, though a cube keeps a shear stress of about 1 GPa, and aged them: it put a vacancy (neutral, and +2) or a proton at each O, or a hydride beside each metal atom, relaxed, undid that and relaxed again, and kept any form that was over 0.04 eV lower with no O–O or metal–metal bond. A wider search can still find lower ones. A sputtered or ALD film isn't made so, and its structure may differ.", "known_errors": "At three sites in r²SCAN with a whole hole, a 3×3×3 mesh in place of the four k-points changed the cross-section by 1% on average, and moved the edge and peaks by at most 0.1 eV, though a faint peak can come or go. No larger cell was tried, and no second code has repeated a spectrum.", "lab_check": "Six measured peaks of crystalline β-Ga₂O₃, In₂O₃ and Mg(OH)₂ were compared with our nearest ones. On the scale that we had fixed beforehand, from the highest peaks of ZnO and MgO, r²SCAN's with a whole hole were 1.0 eV off on average, or 30% of the peaks' spacing, which misses our bar of 15%. That matched different peaks of MgO, so after seeing the spectra we set the scale here on ZnO alone. On it the miss is 0.5 eV (15%) with a whole hole in either functional, which is no fresh test. Half a hole does as well on the oxides, but gives no separate first peak in the hydroxide. The heights weren't checked, and we found no measured spectrum of a film like these or of a defect.", "series": "O K edges: added H atoms in amorphous Ga–Zn oxide (Ga:Zn = 2:1)", "cell": {"name": "cell 2, site 156", "atoms_with_no_defect": "Ga48 Zn24 O96", "side_Å": 12.77, "film's_density_g/cm³": 5.08}, "charge": "+1", "hydrogen_is": "a hydroxyl", "atoms_within_4_Å_of_the_defect_or_described_below,_by_their_numbers_in_this_cell,_xyz_in_Å": "H 168: 0.00 0.00 0.00; O 138: -0.86 -0.11 -0.51; O 152: 1.29 0.01 1.18; Ga 47: -0.26 -1.04 -2.12; Zn 50: -1.72 1.79 -0.31; O 147: -0.14 2.45 0.61; O 89: 1.53 -0.46 -1.98; Zn 68: -1.78 -1.78 0.39; Ga 37: 0.48 1.59 2.16; Ga 2: 0.80 -1.51 2.16; O 136: -0.60 -2.58 1.66; O 162: -0.74 -2.69 -1.46; O 100: -0.42 -0.01 3.18; Ga 38: 3.11 0.86 0.95; Ga 13: 2.22 1.23 -2.26; O 80: 3.15 1.68 -0.73; O 77: -1.81 2.47 -2.12; O 120: -1.01 -0.22 -3.60; O 106: -3.13 -1.06 1.82; O 97: 2.05 -2.85 1.60; O 156: 2.33 1.98 2.37", "O": "atom 138", "is": "a hydroxyl's O", "neighbours_(and_how_many_O_each_metal_has)": "Ga at 1.95 Å (5 O), Zn at 2.10 Å (4 O), Zn at 2.10 Å (5 O); H at 1.000 Å", "from_the_defect_Å": 1.0, "in_the_perfect_film": "Ga at 1.80 Å (4 O), Zn at 1.92 Å (4 O), Zn at 1.93 Å (5 O)", "moved_from_there_Å": 0.32, "initial-state_shift_in_r²SCAN_eV": 1.19, "of_which_the_change_from_the_perfect_film_eV": 1.82, "absorption_in_the_perfect_film": {"cross-section_in_Mb_at_every_0.5_eV_from_528_eV": {"r²SCAN, whole hole": "0.00 0.00 0.00 0.00 0.00 0.00 0.03 0.10 0.22 0.36 0.52 0.65 0.69 0.75 0.82 0.90 0.96 0.94 0.95 0.98 1.00 0.97 0.83 0.67 0.59 0.56 0.54 0.48 0.41 0.37 0.32 0.27 0.23 0.22 0.23 0.27 0.33 0.37 0.36 0.35 0.32", "r²SCAN, half a hole": "0.00 0.00 0.00 0.00 0.00 0.02 0.05 0.12 0.20 0.32 0.46 0.52 0.57 0.63 0.72 0.85 0.94 0.95 1.02 1.12 1.17 1.20 1.11 0.96 0.89 0.86 0.79 0.66 0.59 0.51 0.42 0.33 0.29 0.28 0.30 0.35 0.40 0.41 0.40 0.37 0.35", "LAK, whole hole": "0.00 0.00 0.00 0.00 0.00 0.01 0.04 0.12 0.24 0.37 0.53 0.65 0.69 0.76 0.82 0.87 0.91 0.92 0.96 0.96 0.94 0.91 0.79 0.65 0.58 0.55 0.51 0.44 0.39 0.34 0.29 0.26 0.24 0.22 0.23 0.28 0.33 0.36 0.35 0.34 0.31"}, "peaks_in_eV_(and_Mb)": {"r²SCAN, whole hole": "538.1 (1.00), 546.6 (0.37)", "r²SCAN, half a hole": "538.4 (1.20), 546.5 (0.41)", "LAK, whole hole": "537.2 (0.97), 546.5 (0.36)"}, "edge_eV": {"r²SCAN, whole hole": 532.11, "r²SCAN, half a hole": 532.22, "LAK, whole hole": 532.06}, "mean_energy_eV": {"r²SCAN, whole hole": 538.57, "r²SCAN, half a hole": 539.04, "LAK, whole hole": 538.52}}, "absorption_with_the_defect": {"cross-section_in_Mb_at_every_0.5_eV_from_528_eV": {"r²SCAN, whole hole": "0.00 0.00 0.00 0.00 0.00 0.00 0.00 0.00 0.00 0.00 0.01 0.06 0.18 0.35 0.57 0.76 0.85 0.95 1.06 1.24 1.52 1.68 1.60 1.45 1.30 1.02 0.77 0.60 0.44 0.37 0.36 0.34 0.31 0.30 0.27 0.25 0.24 0.23 0.22 0.24 0.27", "r²SCAN, half a hole": "0.00 0.00 0.00 0.00 0.00 0.00 0.00 0.00 0.00 0.01 0.03 0.09 0.18 0.29 0.45 0.55 0.62 0.74 0.83 0.88 0.93 1.08 1.25 1.43 1.70 1.87 1.73 1.34 0.97 0.77 0.64 0.53 0.45 0.39 0.34 0.32 0.30 0.28 0.28 0.30 0.33", "LAK, whole hole": "0.00 0.00 0.00 0.00 0.00 0.00 0.00 0.00 0.00 0.00 0.01 0.06 0.17 0.33 0.55 0.75 0.85 0.96 1.09 1.25 1.50 1.66 1.57 1.39 1.22 0.96 0.75 0.61 0.45 0.36 0.35 0.34 0.32 0.30 0.27 0.25 0.24 0.23 0.22 0.24 0.27"}, "peaks_in_eV_(and_Mb)": {"r²SCAN, whole hole": "538.5 (1.68)", "r²SCAN, half a hole": "540.5 (1.87)", "LAK, whole hole": "538.6 (1.66)"}, "edge_eV": {"r²SCAN, whole hole": 534.22, "r²SCAN, half a hole": 534.35, "LAK, whole hole": 534.27}, "mean_energy_eV": {"r²SCAN, whole hole": 539.4, "r²SCAN, half a hole": 540.24, "LAK, whole hole": 539.41}}, "change_from_the_perfect_film_eV": {"edge": {"r²SCAN, whole hole": 2.11, "r²SCAN, half a hole": 2.13, "LAK, whole hole": 2.21}, "mean energy": {"r²SCAN, whole hole": 0.83, "r²SCAN, half a hole": 1.2, "LAK, whole hole": 0.89}}, "run_times": ["r²SCAN ground state, with core levels and field gradients, in VASP, 2 runs (168 to 169 atoms): 451 to 718 s each on 16 vCPUs (AMD EPYC, Intel Xeon).", "r²SCAN single point with a core hole, and its absorption at that density, in VASP, 2 runs (168 to 169 atoms): 1,896 to 2,134 s each on 16 vCPUs (AMD EPYC, Intel Xeon).", "r²SCAN single point with half a core hole, and its absorption at that density, in VASP, 2 runs (168 to 169 atoms): 2,017 to 3,310 s each on 16 vCPUs (AMD EPYC, Intel Xeon).", "LAK single point with a core hole, and its absorption at that density, in VASP, 2 runs (168 to 169 atoms): 1,825 to 2,359 s each on 16 vCPUs (AMD EPYC, Intel Xeon).", "LAK ground state, with core levels and field gradients, in VASP, 2 runs (168 to 169 atoms): 470 to 540 s each on 16 vCPUs (AMD EPYC)."]}